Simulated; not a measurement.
{"property": "formation energy and charge levels of a defect in a 2D semiconductor or insulator", "host": "monolayer arsenene (buckled honeycomb)", "formula": "As", "defect": "an adatom of Ni", "symbol": "Ni_ad", "series": ["Adatoms on monolayer arsenene, with what is put in changing", "Monolayers with Ni as an adatom, with the host changing"], "method": "Plane-wave PAW DFT in our DFT code, on a free-standing monolayer that repeats only in its plane, with no symmetry and no vibrations. r²SCAN+rVV10 made 108 rough relaxations in a cell of 32 sites at one k-point, from different sites, remade bonds, random moves and net spins, and from the lowest neutral shapes among 120 relaxations in the learned potential PET-MAD and in another. r²SCAN+rVV10 relaxed the lowest few at each charge in the main cell of 72 sites at Γ, and HSE06, which has no dispersion here, relaxed the lowest few of those, and each charge's shape at the next. r²SCAN+rVV10 also tried HSE06's lowest. rev-vdW-DF2 relaxed only r²SCAN+rVV10's lowest, or failing that HSE06's. Each of these three functionals has its own lattice, which is held. Forces were brought under 0.025 eV/Å. The charges from −2 to +2 were tried. The screened hybrid is a single point on HSE06's structure. It is r²SCAN with a share of exact exchange that follows the sheet's calculated screening, from 8% at short range to 100% at long range. Spin–orbit coupling is only in the values that name it, which are single points with any moment along the normal. Each listed charge's lowest state in the main cell was tested by our DFT code's search for lower electronic states. A charged cell is corrected to a lone defect by our own form of the dielectric-slab correction (after Komsa and others, Phys. Rev. X 4, 031044), with r²SCAN+rVV10's static polarisabilities and the far atoms' potentials.", "lab_check_and_known_error": "This kind missed its lab check for levels, sites and ionisation energies, and passed it for the type of doping. The levels were measured by tunnelling in Mo and W dichalcogenides on substrates, while these sheets are free, and are themselves uncertain by 0.1 to 0.35 eV. With spin–orbit shifts added, HSE06's one-electron levels missed 21 measured depths by 0.30 eV on average (14% of the gap, against a mark of 10%), mostly by being shallower, and ordered 87% of clearly different pairs rightly. Its charge transition levels missed 12 by 0.29 eV (15%), the screened hybrid's by 0.27 (14%), and both ordered only 55% rightly. HSE06 had the measured type of doping in 24 of 26 cases, and the site, shape or spin in 10 of 14, some of them measured on thicker crystals, and two hosts' ionisation energies missed by 3% on average. Before doubtful measurements were set aside those were 25 of 29, 10 of 15 and, for three hosts, 6%. No formation energy was checked against a measurement. In r²SCAN+rVV10, and mostly in Mo and W dichalcogenides, a cell about twice as large moved formation energies and levels by 0.02 eV on average (under 1% of the mean energy or gap), though a shallow carrier's can move by 0.2. In that functional VASP repeated 49 formation energies to 0.02 eV on average (0.7% of their mean size), and 99 levels to under 0.01 eV (0.3% of the gap). In 59 cases from across this kind, a search with three times the starts found an HSE06 state that was over 0.1 eV lower (4% of a typical gap) at 10 of 195 charges, by up to 0.85 eV, though at none in a Mo or W dichalcogenide.", "definitions": "A defect counts as named while its guests stay near their sites and no other atom leaves its own by most of a bond. Other defects of the same atoms, such as swaps, weren't searched in full. Charge transition levels are thermodynamic, between the lowest shapes and spins found at each charge, and include the weakly screened energy of charging a sheet in vacuum. Of the band gaps, only the screened hybrid's and G₀W₀'s have that energy too, so a level just beyond another method's edge (a negative depth) can be inside a free sheet's gap. The screened hybrid's depths can be a few tenths of an eV too large, as its gap is mostly wider than G₀W₀'s and lacks spin–orbit coupling. A substrate or a dielectric would narrow the gap, and make donors and acceptors shallower. A carrier spreads over the cell if its mean weight on the outer half of the atoms is over 60% of that on all. A charge that is only such a carrier isn't counted, and a method that doesn't hold a charge has no value for its levels. A defect that is positive at mid-gap acts as a donor, and one that is negative as an acceptor, while a neutral one may still be a deep trap. There two charges are given where a level lies within 0.1 eV, and a neutral defect's spread carrier counts as given up. The screening length is 2π times the in-plane polarisability. One-electron levels are Kohn–Sham eigenvalues above that method's valence band, aligned by the far atoms with no charge correction. They're among the ten bands on either side of the last filled one, less those that spread over the cell. Without spin or spin–orbit coupling each holds two electrons. HSE06's solid reservoirs have r²SCAN+rVV10's cells, which are scaled to its own minimum unless they hold layers, chains or molecules. In a limit that is rich in one of the host's elements, the monolayer sets the other's, and no further compound is considered. A method in which the monolayer is unstable against its elements has no such limits. Heights count from the bent sheet, and nearest atoms are in Å from the defect's middle, with z along the normal. Moments are Hirshfeld's. A small v is a vacancy.", "notes": ["The functionals differ over magnetic metals, and HSE06 suits them least, so formation energies from metallic Ni are less sure, though the levels don't rest on that. In HSE06, r²SCAN+rVV10 and rev-vdW-DF2 that metal has 0.9, 0.7 and 0.6 μB, and a cohesion of 3.4, 4.8 and 4.9 eV an atom.", "Ni_ad(+1) is counted, in r²SCAN+rVV10 and the runs that start from it, with another shape. There: One Ni lies in the sheet's middle plane, in a hollow, with 6 As at 2.32 (×4) and 2.36 (×2) Å. The sheet bends by 0.2 Å across the cell.", "Ni_ad(+1) bends or strains the whole cell, so its energy depends on the cell's size.", "Ni_ad(-1) bends or strains the whole cell, so its energy depends on the cell's size.", "In HSE06 the level to the charge +2 lies well inside the valence band, and isn't listed.", "In HSE06 the level to the charge -2 lies well inside the conduction band, and isn't listed."], "host_values": {"lattice_constants_Å": {"HSE06": [3.566], "r²SCAN+rVV10": [3.562], "rev-vdW-DF2": [3.593]}, "bonds_in_HSE06_Å": {"As–As": [2.47]}, "band_gap_eV": {"HSE06": 2.27, "screened hybrid": 3.08, "r²SCAN+rVV10": 1.92, "rev-vdW-DF2": 1.56, "r²SCAN+rVV10 with spin–orbit coupling": 1.8, "G₀W₀ from r²SCAN, on HSE06's structure": 3.05}, "valence_band_from_the_vacuum_eV": {"HSE06": -5.86, "screened hybrid": -6.29, "r²SCAN+rVV10": -5.67, "rev-vdW-DF2": -5.49, "r²SCAN+rVV10 with spin–orbit coupling": -5.54}, "static_screening_length_in_r²SCAN+rVV10_Å": 25.6}, "states": [{"charge": 1, "method": "HSE06", "net_spin_μB": 1, "structure": "One Ni lies 1.18 Å beyond the sheet's outer plane of atoms, in line with a site of As on the sheet's far side along the normal, with 3 As at 2.41 (×2) and 2.43 Å. The sheet bends by 0.6 Å across the cell.", "largest_moments_μB": ["Ni 0.95"], "Bader_charges_e": ["Ni +0.36"], "charge_correction_eV": 0.75, "nearest_atoms": ["Ni 0.00 0.00 1.30", "As 0.02 -1.94 -0.13", "As -1.67 0.99 -0.13", "As 1.68 0.97 -0.16", "As -0.01 0.00 -1.71"], "next_states_found": [{"higher_by_eV": {"HSE06": 0.57}, "net_spin_μB": 1, "structure": "One Ni lies in the sheet's middle plane, in a hollow, with 6 As at 2.33 (×4) and 2.39 (×2) Å. The sheet bends by 0.2 Å across the cell."}]}, {"charge": 0, "method": "HSE06", "net_spin_μB": 0, "structure": "One Ni lies in the sheet's middle plane, in a hollow, with 6 As at 2.33 Å. The sheet bends by 0.3 Å across the cell.", "Bader_charges_e": ["Ni -0.03"], "nearest_atoms": ["Ni 0.00 0.00 0.00", "As -1.94 -1.12 0.67", "As -1.94 1.12 -0.67", "As 0.00 -2.24 -0.66", "As 1.94 -1.12 0.67", "As 0.00 2.24 0.67", "As 1.94 1.12 -0.67"], "next_states_found": [{"higher_by_eV": {"HSE06": 0.12}, "net_spin_μB": 0, "structure": "One Ni lies 0.74 Å beyond the sheet's outer plane of atoms, in line with a site of As on the sheet's far side along the normal, with 4 As at 2.22 and 2.28 (×3) Å."}, {"higher_by_eV": {"HSE06": 0.8}, "net_spin_μB": 2, "structure": "One Ni lies 1.23 Å beyond the sheet's outer plane of atoms, in line with a site of As on the sheet's far side along the normal, with 3 As at 2.40 (×2) and 2.49 Å. The sheet bends by 0.5 Å across the cell."}]}, {"charge": -1, "method": "HSE06", "net_spin_μB": 1, "structure": "One Ni lies 0.25 Å beyond the sheet's outer plane of atoms, in a hollow, with 4 As at 2.29, 2.31 and 2.40 (×2) Å. Of the host's atoms, these have drawn apart: As–As from 2.47 to 4.12 Å. The sheet bends by 0.6 Å across the cell.", "largest_moments_μB": ["Ni 0.80", "As 0.13"], "Bader_charges_e": ["Ni +0.15"], "charge_correction_eV": 0.71, "nearest_atoms": ["Ni 0.00 0.00 1.12", "As 0.00 0.72 -1.05", "As 0.00 -2.18 1.88", "As -1.80 1.49 0.56", "As 1.80 1.49 0.56", "As 1.62 -2.68 0.10", "As -1.62 -2.68 0.10"], "next_states_found": [{"higher_by_eV": {"HSE06": 0.25}, "net_spin_μB": 1, "structure": "One Ni lies in the sheet's middle plane, in a hollow, with 6 As at 2.33 (×2), 2.36 (×2) and 2.44 (×2) Å. Of the host's atoms, these have drawn apart: As–As from 2.47 to 3.52 Å. The sheet bends by 0.3 Å across the cell."}, {"higher_by_eV": {"HSE06": 0.57}, "net_spin_μB": 3, "structure": "One Ni lies 0.02 Å beyond the sheet's outer plane of atoms, in a hollow, with 4 As at 2.32, 2.36 (×2) and 2.50 Å. Of the host's atoms, these have drawn apart: As–As from 2.47 to 3.78 Å and As–As from 2.47 to 3.79 Å. The sheet bends by 0.5 Å across the cell."}]}], "lowest_neutral_shapes_of_the_search": [{"method": "r²SCAN+rVV10, roughly, in the small cell", "above_the_lowest_eV": 0.0, "net_spin_μB": 0, "structure": "One Ni lies in the sheet's middle plane, in a hollow, with 6 As at 2.32 (×4), 2.33 and 2.35 Å. The sheet bends by 0.2 Å across the cell."}, {"method": "r²SCAN+rVV10, roughly, in the small cell", "above_the_lowest_eV": 0.26, "net_spin_μB": 0, "structure": "One Ni lies 0.74 Å beyond the sheet's outer plane of atoms, in line with a site of As on the sheet's far side along the normal, with 4 As at 2.24 (×3) and 2.26 Å."}, {"method": "r²SCAN+rVV10, roughly, in the small cell", "above_the_lowest_eV": 0.91, "net_spin_μB": 2, "structure": "One Ni lies 0.06 Å from the sheet's middle plane, in a hollow, with 6 As at 2.26, 2.29 (×2), 2.36, 2.55 and 2.58 Å. Of the host's atoms, these have drawn apart: As–As from 2.47 to 3.60 Å."}, {"method": "r²SCAN+rVV10, roughly, in the small cell", "above_the_lowest_eV": 1.0, "net_spin_μB": 2, "structure": "One Ni lies 0.07 Å beyond the sheet's outer plane of atoms, in a hollow, with 4 As at 2.26 (×2), 2.31 and 2.38 Å. Of the host's atoms, these have drawn apart: As–As from 2.47 to 4.10 Å. The sheet bends by 0.2 Å across the cell."}], "run_times": ["r²SCAN+rVV10 single point in our DFT code (32 atoms): 14 s on 4 vCPUs (AMD EPYC).", "r²SCAN+rVV10 rough relaxations of the search, up to eight in turn, in our DFT code, 22 runs (33 atoms): 46 to 2,136 s each on 4 vCPUs (AMD EPYC 9755).", "relaxations with a learned potential, and not DFT (33 atoms): 13 s on one shared H100.", "relaxations with the learned potential PET-MAD, and not DFT (33 atoms): 73 s on 16 vCPUs (AMD EPYC).", "r²SCAN+rVV10 single point in our DFT code, 7 runs (72 to 73 atoms): 25 to 132 s each on 16 vCPUs (AMD EPYC, AMD EPYC 9755, Intel Xeon, Intel Xeon 6975P-C).", "r²SCAN+rVV10 relaxation in our DFT code, 21 runs (73 atoms): 82 to 383 s each on 16 vCPUs (AMD EPYC 9755, Intel Xeon 6975P-C, Intel Xeon Platinum 8488C).", "HSE06 single point in our DFT code (72 atoms): 18 s on one H200.", "HSE06 relaxation in our DFT code, 20 runs (73 atoms): 14 to 36 s each on one H100.", "HSE06 search for a lower electronic state in our DFT code, 6 runs (73 atoms): 30 to 66 s each on one H100.", "r²SCAN+rVV10 search for a lower electronic state in our DFT code, 6 runs (73 atoms): 219 to 545 s each on 16 vCPUs (AMD EPYC 9755, Intel Xeon 6975P-C, Intel Xeon Platinum 8259CL).", "screened hybrid single point in our DFT code (72 atoms): 23 s on one H200.", "screened hybrid single point with a search for a lower electronic state in our DFT code, 5 runs (73 atoms): 37 to 134 s each on one H100.", "rev-vdW-DF2 single point in our DFT code (72 atoms): 17 s on 16 vCPUs (AMD EPYC).", "rev-vdW-DF2 relaxation with a search for a lower electronic state in our DFT code, 5 runs (73 atoms): 60 to 254 s each on 16 vCPUs (AMD EPYC 9755, Intel Xeon 6975P-C).", "r²SCAN+rVV10 spin–orbit single point in our DFT code (72 atoms): 10 s on one H200.", "r²SCAN+rVV10 spin–orbit single point with a search for a lower electronic state in our DFT code, 5 runs (73 atoms): 14 to 32 s each on one H100."]}